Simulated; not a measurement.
{"formula": "C13H11BrO5", "space_group": "P-1", "property": "relaxed structure and formation energy", "method": {"name": "r²SCAN+rVV10", "program": "dft", "known_error": "On molecular and organic crystals with hydrogen in our tests, none with a Hubbard U, it put 14 formation energies 0.1 eV per atom below their measured enthalpies, and made volumes 5% too small, on average. Its competing phases and elements may have used any of our builds. Put on one zero, their energies agreed within 0.13 meV per atom in nine of ten, but about one magnetic run in fifty ended in another state."}, "notes": ["The hull is built from a list of measured and predicted phases of these elements, in the same method. Most of those were relaxed by a learned potential and then loosely by DFT, which in a few left the potential's cell as it was.", "The formation energy leaves out zero-point energy, which matters with so much hydrogen.", "The cohesive energy is relative to free atoms, and not to free molecules.", "An organic compound can lie far above the hull and still keep, since its bonds change only over high barriers.", "The groups are judged by their atoms' distances, and leave out bonds to metals.", "A label such as C1 counts that element's sites, in the structure's order.", "The formation energy is relative to graphite, H₂ molecules, O₂ molecules and solid Br₂.", "Our list of phases has no other structure of this formula, so none was compared.", "In a crystal of molecules, the gap in r²SCAN+rVV10 was typically 35 to 45% narrower than by G₀W₀ in our tests."], "structure": {"cell": {"a": 6.118, "b": 9.488, "c": 10.783, "alpha": 102.82, "beta": 101.62, "gamma": 92.85}, "sites": [["C", "2i", -0.007, 0.0155, 0.3357], ["C", "2i", 0.0172, 0.5085, 0.2289], ["C", "2i", 0.0319, 0.7661, 0.3096], ["C", "2i", 0.0733, 0.372, 0.7081], ["C", "2i", 0.1429, 0.9914, 0.8015], ["C", "2i", 0.2141, 0.5286, 0.186], ["C", "2i", 0.2115, 0.8737, 0.972], ["C", "2i", 0.2384, 0.7857, 0.2745], ["C", "2i", 0.2411, 0.0446, 0.3476], ["C", "2i", 0.3286, 0.6646, 0.2106], ["C", "2i", 0.3361, 0.6429, 0.5699], ["C", "2i", 0.3415, 0.1956, 0.3932], ["C", "2i", 0.3547, 0.9296, 0.3135], ["H", "2i", 0.0657, 0.8991, 0.5968], ["H", "2i", 0.0644, 0.5997, 0.7863], ["H", "2i", 0.136, 0.7799, 0.9956], ["H", "2i", 0.2243, 0.3845, 0.6722], ["H", "2i", 0.1623, 0.6499, 0.5778], ["H", "2i", 0.1978, 0.9735, 0.042], ["H", "2i", 0.3459, 0.5952, 0.4698], ["H", "2i", 0.3874, 0.8646, 0.9703], ["H", "2i", 0.421, 0.5784, 0.6333], ["H", "2i", 0.484, 0.6802, 0.1795], ["H", "2i", 0.4671, 0.0588, 0.6822], ["O", "2i", 0.0611, 0.1173, 0.6304], ["O", "2i", 0.0861, 0.8766, 0.8439], ["O", "2i", 0.2387, 0.2976, 0.4301], ["O", "2i", 0.2851, 0.0887, 0.8622], ["O", "2i", 0.4406, 0.7902, 0.6109], ["Br", "2i", 0.3247, 0.3652, 0.0899]], "relaxed_in": "r²SCAN+rVV10", "before_relaxation": {"source": "a measured one from the Crystallography Open Database", "space_group": "P-1", "cell": {"a": 6.299, "b": 9.737, "c": 11.142, "alpha": 104.31, "beta": 103.52, "gamma": 92.47}, "sites": [["C", "2i", 0.0065, 0.0175, 0.3352], ["C", "2i", 0.0248, 0.5193, 0.2247], ["C", "2i", 0.045, 0.7721, 0.3059], ["C", "2i", 0.059, 0.3623, 0.7125], ["C", "2i", 0.137, 0.9912, 0.7984], ["C", "2i", 0.2116, 0.5373, 0.1819], ["C", "2i", 0.215, 0.8741, 0.9624], ["C", "2i", 0.2409, 0.7904, 0.2702], ["C", "2i", 0.2491, 0.0455, 0.3441], ["C", "2i", 0.3236, 0.67, 0.2062], ["C", "2i", 0.3363, 0.6475, 0.5791], ["C", "2i", 0.3484, 0.195, 0.3901], ["C", "2i", 0.3553, 0.9333, 0.3084], ["H", "2i", 0.0339, 0.9034, 0.6038], ["H", "2i", 0.0438, 0.5717, 0.7887], ["H", "2i", 0.1527, 0.7973, 0.9876], ["H", "2i", 0.1836, 0.3731, 0.683], ["H", "2i", 0.191, 0.6485, 0.5922], ["H", "2i", 0.2145, 0.9627, 0.0238], ["H", "2i", 0.3272, 0.6093, 0.4897], ["H", "2i", 0.3633, 0.8593, 0.9586], ["H", "2i", 0.4185, 0.5893, 0.6271], ["H", "2i", 0.4523, 0.6797, 0.1804], ["H", "2i", 0.4978, 0.0538, 0.6921], ["O", "2i", 0.0416, 0.1114, 0.6322], ["O", "2i", 0.0861, 0.8784, 0.8374], ["O", "2i", 0.2551, 0.2935, 0.4332], ["O", "2i", 0.2778, 0.0858, 0.8591], ["O", "2i", 0.4447, 0.7911, 0.6215], ["Br", "2i", 0.3129, 0.3749, 0.0866]]}}, "values": {"formation_energy_eV_per_atom": -0.302, "energy_above_hull_meV_per_atom": 271, "cohesive_energy_eV_per_atom": 5.02, "band_gap_eV": 2.53, "gap_is_direct": true, "least_direct_gap_eV": 2.53, "density_g_per_cm3": 1.83, "volume_Å3_per_atom": 9.91, "magnetic_order": "none", "covalent_groups_of_non_metals_per_formula_unit": {"C13H11BrO5": 1}, "dimensions_of_bonding": 0, "is_polar": false, "nearest_neighbours_Å": {"C–H": 1.08, "C–O": 1.21, "C–C": 1.35, "C–Br": 1.9}, "neighbours": {"C1": "1 H at 1.09 Å, 1 O at 1.43 Å and 2 C at 1.50 and 1.53 Å", "C2, C4, C10 and C13": "1 H at 1.08 Å and 2 C at 1.35 to 1.44 Å (C–C–C 119 to 120°)", "C3": "1 O at 1.36 Å and 2 C at 1.39 and 1.41 Å", "C5 and C12": "2 O at 1.21 to 1.34 Å and 1 C at 1.47 to 1.53 Å", "C6": "2 C at 1.38 and 1.39 Å (121° apart) and 1 Br at 1.90 Å", "C7 and C11": "3 H at 1.09 Å and 1 O at 1.44 to 1.45 Å", "C8 and C9": "3 C at 1.35 to 1.50 Å", "H1, H2, H3, H4, H5, H6, H7, H8, H9, H10 and H11": "1 C at 1.08 to 1.09 Å", "O1, O2 and O5": "2 C at 1.33 to 1.45 Å (115° apart)", "O3 and O4": "1 C at 1.21 to 1.22 Å", "Br": "1 C at 1.90 Å"}, "lowest_mixture_of_other_formulas": [{"formula": "(H3O)Br·3H2O", "space_group": "P2_1", "share_of_atoms": 0.467, "formation_energy_eV_per_atom": -0.999, "structure_is_from": "the Materials Project"}, {"formula": "C", "share_of_atoms": 0.433}, {"formula": "H2O", "space_group": "R-3", "share_of_atoms": 0.1, "formation_energy_eV_per_atom": -1.067, "structure_is_from": "the Materials Project"}], "energy_above_that_mixture_meV_per_atom": 271}, "measured": ["Measured at an unlisted temperature: a = 6.299 Å, b = 9.737 Å, c = 11.142 Å, α = 104.31°, β = 103.52° and γ = 92.47° (Ramazani et al., Zeitschrift für Kristallographie - New Crystal Structures 217, 595, 2002; COD 8100785). The relaxed volume is 7.1% smaller. In the measured cell, the relaxed fractional coordinates put every atom but H within 0.16 Å of its measured place, and every H within 0.34 Å. A measured place of H is often rough, above all where it was found with X-rays, which hardly see H and put it too near the atom that it is bonded to."], "notes_on_the_results": {"notes": ["DFT reaches this structure both by itself and after a learned potential has taken the relaxation's first steps. No distortion of lower symmetry was looked for, except any that an order of spins or orbitals brings, so the crystal may be unstable against one.", "Its volume ends 7% smaller than in the measured structure from which it began. The calculation leaves out thermal and zero-point expansion.", "The strongest bonds, judged by their lengths, form separate C₁₃H₁₁O₅Br groups, and the shortest contact between those is H–H at 2.31 Å. Between atoms other than H it is C–O at 3.04 Å.", "No moments survive from a start with parallel spins.", "The band gap is direct, at the zone-boundary point k = (0, 0.5, −0.5). The valence bands are as high at a point near k = (0.34, −0.5, 0.29), to within 0.01 eV. Here k is in the reciprocal axes of the conventional cell."]}, "run_times": {"relaxation_and_ground_state": ["The learned potential PET-MAD, first guess at the structure, which DFT may not use (60 atoms): 21 s on 4 vCPUs (Intel Xeon).", "r²SCAN+rVV10 single point, 2 runs (60 atoms, 16 k-points, spin-polarised): 14 to 15 s each on 16 vCPUs (Intel Xeon).", "r²SCAN+rVV10 relaxation, 3 runs (60 atoms): from 24 s (72 k-points, 2 steps) to 67 s (12 k-points, 13 steps) on 16 vCPUs (Intel Xeon), summing to 2.3 min.", "r²SCAN+rVV10 single point with band energies, 3 runs (60 atoms, 16 k-points): from 11 s (bands at 15 k-points) to 43 s (bands at 66 k-points) on 16 vCPUs (Intel Xeon), summing to 78 s.", "Together these used 67 vCPU-minutes."]}}